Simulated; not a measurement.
{"formula": "Ru4Al13", "space_group": "C2/m", "property": "surface energy and work function", "of": {"face": "(0 0 1)", "terminations": ["half a plane of Al, with Al at 0.52 Å beneath it as cut", "half a plane of Al, with 4 Al at 0.77 Å beneath it as cut"]}, "method": {"name": "r²SCAN on a slab", "program": "dft", "known_error": "In our r²SCAN tests, work functions were 0.2 eV too low on average and up to 0.7 (37 faces of 16 crystals), and five elements' mean surface energies within 21% of measurement; compounds' are untested."}, "notes": ["The surface stress is rough: in our test on one face of a metal, it went from 0.8 to 1.9 N/m with the mesh and the thickness.", "The cut leaves half of one plane on each side, and a face that ends in a whole plane can have very different values.", "The cut breaks 32.4 Al–Al (2.57 to 3.17 Å) and 13.9 Ru–Al (2.51 to 2.73 Å) bonds per nm², for the two new faces together.", "The slab's two sides differ, so its energy and stress are their means, and any pair of numbers is in the order of the terminations.", "The slab is bare and stoichiometric. A learned potential (PET-OMat) chose its cut and starting positions, from which r²SCAN relaxed it, with its middle held. A reconstruction may have been missed, and no other thickness was tried."], "caution": "Some of these results are doubtful; see the notes after them.", "structure": {"cell": {"a": 15.862, "b": 8.163, "c": 12.695, "beta": 107.77}, "sites": [["Ru", "4i", 0.0982, 0, 0.875], ["Ru", "4i", 0.0991, 0, 0.5154], ["Ru", "4i", 0.4085, 0, 0.5127], ["Ru", "4i", 0.4148, 0, 0.1174], ["Ru", "8j", 0.1813, 0.2973, 0.2221], ["Al", "2a", 0, 0, 0], ["Al", "4h", 0, 0.2495, 0.5], ["Al", "4i", 0.0178, 0, 0.6702], ["Al", "4i", 0.1754, 0, 0.2154], ["Al", "4i", 0.1886, 0, 0.7259], ["Al", "4i", 0.2619, 0, 0.5494], ["Al", "4i", 0.2649, 0, 0.9562], ["Al", "4i", 0.4192, 0, 0.7152], ["Al", "4i", 0.428, 0, 0.9198], ["Al", "4i", 0.4319, 0, 0.3256], ["Al", "8j", 0.0092, 0.2332, 0.1696], ["Al", "8j", 0.1331, 0.2168, 0.3917], ["Al", "8j", 0.1362, 0.2227, 0.0192], ["Al", "8j", 0.1789, 0.278, 0.836], ["Al", "8j", 0.1858, 0.28, 0.6092]], "relaxed_in": "r²SCAN", "starting_structure": "a calculated one from the Materials Project", "slab": {"atoms": 102, "thickness_A": 12.1, "surface_cell": {"a": 8.92, "b": 14.59, "gamma": 95.7}}}, "values": {"mean_surface_energy_J_per_m2": 1.72, "work_function_eV": [4.32, 4.11], "mean_tensile_surface_stress_averaged_over_directions_N_per_m": 2.2, "outer_atoms_move_out_from_slab_middle_A": [{"Al": -0.12}, {"Al": -0.15}]}, "ground_state": {"method": "r²SCAN", "program": "dft", "energy_above_hull_meV_per_atom": 0, "magnetic_order": "none"}, "notes_on_the_results": {"notes": ["Relaxing forms new Al–Al bonds of 2.61 Å in place of severed ones.", "It moves Al atoms by up to 1.2 Å, so the values are of a face that has rearranged, and may no longer end as it was cut.", "Another cut of this face gives 1.68 J/m², as the mean of its two sides."]}, "run_times": {"this_property": ["The learned potential PET-OMat, first guess at the structure, which DFT may not use (51 atoms): 11 s on 4 vCPUs (AMD EPYC).", "The learned potential PET-OMat, screening and relaxations of candidate slabs, 5 runs: from 10 s (at most 112 atoms) to 5.2 min (at most 112 atoms, 8 faces) on 16 vCPUs (AMD EPYC), summing to 15 min.", "r²SCAN relaxation in a fixed cell, 4 runs (cell with vacuum): from 53 s (51 atoms, 25 k-points, 6 steps) to 14 min (153 atoms, 10 k-points, 16 steps) on 16 vCPUs (AMD EPYC), summing to 20 min.", "r²SCAN single point, 8 runs: from 54 s (51 atoms, 49 k-points, cell with vacuum) to 7.0 min (153 atoms, 20 k-points, cell with vacuum) on 16 vCPUs, summing to 27 min.", "Together these used 16 vCPU-hours.", "These runs were for 4 cuts of its faces together."]}}